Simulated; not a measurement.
{"title": "Si₂H₆(g) + H* → SiH₃* + SiH₄(g), at a surface Ge atom on H-covered Ge(110)", "sort": "exchange with a surface group", "process": "epitaxy on Ge from the vapour, or its doping, pretreatment or contamination", "equation": "Si₂H₆(g) + H* → SiH₃* + SiH₄(g)", "surface": "H-covered Ge(110): unreconstructed. Each dangling bond bears H. The site is a surface Ge atom. In the equation, * marks a group on the surface.", "molecules": ["disilane"], "series": [{"series": "exchange with a surface group, as the crystal changes (reaction: Si₂H₆(g) + H* → SiH₃* + SiH₄(g); face: (110); cover of the other sites: H)", "what_changes": "the crystal", "here": "Ge, at a surface Ge atom"}, {"series": "exchange with a surface group, as the reaction changes (crystal: Ge; face: (110); cover of the other sites: H; at a surface Ge atom)", "what_changes": "the reaction", "here": "Si₂H₆(g) + H* → SiH₃* + SiH₄(g)"}, {"series": "exchange with a surface group, as the face changes (reaction: Si₂H₆(g) + H* → SiH₃* + SiH₄(g); crystal: Ge; cover of the other sites: H; at a surface Ge atom)", "what_changes": "the face", "here": "(110)"}], "method": {"slab": "The slab has 5 atomic layers, and was built at the bulk's r²SCAN+rVV10 lattice constants. Its lowest layer is held, as is the underside's ending of H. The top's reconstruction and cover were chosen, and weren't tested against others. For this record DFT relaxed all but the 24 held atoms of the slab's 84 (Ge₆₀H₂₄), in a periodic cell of 12.00 by 11.31 Å at 90° (1.36 nm²) that is 30 Å high.", "dft": "Plane-wave PAW DFT in our DFT code, with a cutoff of 510 eV (around which the plane waves fade out), a 2×2 mesh of k-points shifted from Γ by 0.5 and 0.5 of a step, Gaussian smearing of 0.02 eV and a dipole correction. Each gas is one molecule in a box, at the same cutoff. Structures were converged on r²SCAN+rVV10's own forces, to 0.03 eV/Å unless a doubt says otherwise, by our optimiser, in which a learned potential only chooses the next point. Each energy is then a single point with a search for lower electronic states, magnetic ones included. The values in HSE06-D3(BJ), rev-vdW-DF2, RPBE and ωB97M-V are such single points on r²SCAN+rVV10's structures, and not those methods' own minima or saddles. RPBE has no dispersion term, so can put a state that dispersion binds, as it does a large adsorbed molecule, far too high.", "search": "Paths were searched with the potential PET-MAD (PET-MAD-S 1.6, learned from r²SCAN without spin), with D3(BJ) added. From 2 choices of reacting atoms it relaxed 144 poses with the bonds half made, tried to climb from 23 of them to saddles, and drove the bonds from 10 other starts, and found 9 paths, repeats included. The choices were of these sorts: the two bonds swap partners; the molecule's Si atom gives one of its own H atoms to the leaving group, and takes the surface's. 4 of the lowest paths were then tried in DFT. The record gives one that runs downhill from the gas if there is one, and otherwise the lowest, preferring those without side reactions. Each saddle has a negative curvature in DFT, and was followed down on both sides. A lower path, or another reaction altogether, may exist. Any barrier between the gas and the path's start wasn't searched for in DFT.", "clusters": "A value “on a cluster” is the slab's in ωB97M-V, plus the named method's less ωB97M-V's on H16Ge4Si2, which is cut from each structure around the reacting atoms, with H on its 7 cut bonds. A gas is its own cluster. Those runs are our DFT code's, all-electron and scalar-relativistic, with the functionals in x2c-TZVPPall with added diffuse functions, and with no counterpoise correction. CCSD(T) is on restricted Hartree–Fock orbitals, with a frozen core and frozen natural orbitals, in x2c-TZVPPall, and MP2 adds the step to x2c-QZVPPall with diffuse functions, without extrapolating. Whatever the cluster leaves out, such as most of a molecule's binding by dispersion, stays the hybrid's. As a test of the cut, the change from r²SCAN+rVV10 to ωB97M-V in the barrier differs by 0.03 eV between cluster and slab, or 1% of that value.", "zero_point_terms": "They are harmonic, from the vibrations of 15 atoms at and around the reacting bonds, with all the others held. Each is for r²SCAN+rVV10's own states, and needn't suit a method whose value is between others.", "warnings": "The optimiser's points go through the program's interface for dynamics, which can warn of a trajectory's energy whenever the search jumps to an unrelated structure. A real change of electronic state at a given structure shows against its single point, and is then listed as a doubt."}, "known_errors": ["This sort of step hasn't been checked against measurements. Where 17 of our saddles' energies from the gas were set against experiments, mostly for small molecules on silicon and metals, r²SCAN+rVV10 was off by 0.38 eV on average (70% of their mean size), and too low in 16. On the same structures the error was 0.30 eV (55%) in rev-vdW-DF2, 0.28 eV (51%) in RPBE.", "In 94 random steps of this kind, a second search with two to four times the tries found a path more than 0.1 eV lower, or one with no barrier, in 6, where barriers averaged 1.0 eV. Six slower ones hadn't ended, and neither search can find a mechanism that wasn't among its routes.", "On our structures, mostly of non-metals, VASP's single points repeated 133 of r²SCAN+rVV10's barriers to 0.008 eV on average (1% of their mean size), and 159 reaction energies to 0.012 eV (1%). A finer k-mesh moved such values by under 0.01 eV on average (under 1%), and by 0.17 eV at most.", "Energies are electronic ones, extrapolated to no smearing, with no zero-point, thermal or entropy terms and no spin–orbit coupling. They hold for this slab and coverage, and the slab's size wasn't varied for this case."], "reacting_bonds": {"site_and_mechanism": "the molecule's Si atom gives one of its own H atoms to the leaving group, and takes the surface's", "bonds_to_form": ["Si85–Ge8", "Si85–H83", "H90–Si86"], "bonds_to_break": ["Si85–Si86", "Si85–H90", "Ge8–H83"]}, "outcome": "One saddle was found on the path.", "values": [{"quantity": "barrier", "definition": "The energy of the saddle less that of intermediate 1.", "eV": {"r²SCAN+rVV10": 1.73, "CCSD(T) on a cluster": 2.0, "HSE06-D3(BJ)": 1.74, "rev-vdW-DF2": 1.64, "RPBE": 1.71, "ωB97M-V": 1.93}, "agreement": "The slab's 4 methods with dispersion span 0.29 eV, or 17% of r²SCAN+rVV10's value.", "zero_point_term_to_add_eV": {"r²SCAN+rVV10": -0.07}}, {"quantity": "saddle's energy from the gas", "definition": "The energy of the saddle less that of the reactants apart. It's negative where the saddle lies below the gas's level.", "eV": {"r²SCAN+rVV10": 1.5, "CCSD(T) on a cluster": 1.7, "HSE06-D3(BJ)": 1.39, "rev-vdW-DF2": 1.4, "RPBE": 1.86, "ωB97M-V": 1.64}, "agreement": "The slab's 4 methods with dispersion agree on the sign, and span 0.25 eV, or 17% of r²SCAN+rVV10's value. RPBE, without dispersion, has the same sign as r²SCAN+rVV10.", "zero_point_term_to_add_eV": {"r²SCAN+rVV10": -0.05}}, {"quantity": "reverse barrier", "definition": "The energy of the saddle less that of the path's end.", "eV": {"r²SCAN+rVV10": 2.01, "CCSD(T) on a cluster": 2.32, "HSE06-D3(BJ)": 2.05, "rev-vdW-DF2": 1.91, "RPBE": 1.83, "ωB97M-V": 2.25}, "agreement": "The slab's 4 methods with dispersion span 0.34 eV, or 17% of r²SCAN+rVV10's value.", "zero_point_term_to_add_eV": {"r²SCAN+rVV10": -0.08}}, {"quantity": "largest rise", "definition": "Each method's own largest rise from one state to a later one, between the reactants and the products, among the states that it calculated. In r²SCAN+rVV10 it's from intermediate 1 to the saddle.", "eV": {"r²SCAN+rVV10": 1.73, "CCSD(T) on a cluster": 2.0, "HSE06-D3(BJ)": 1.74, "rev-vdW-DF2": 1.64, "RPBE": 1.86, "ωB97M-V": 1.93}, "agreement": "The slab's 4 methods with dispersion span 0.29 eV, or 17% of r²SCAN+rVV10's value.", "zero_point_term_to_add_eV": {"r²SCAN+rVV10": -0.07}}, {"quantity": "adsorption energy", "definition": "The energy of intermediate 1 less that of the reactants apart. It's negative where the gas binds, before it reacts. Only places near the reacting sites were searched.", "eV": {"r²SCAN+rVV10": -0.23, "CCSD(T) on a cluster": -0.3, "HSE06-D3(BJ)": -0.36, "rev-vdW-DF2": -0.24, "RPBE": 0.15, "ωB97M-V": -0.3}, "agreement": "The slab's 4 methods with dispersion agree on the sign, and span 0.13 eV, or 57% of r²SCAN+rVV10's value. RPBE, without dispersion, has the opposite sign to r²SCAN+rVV10.", "zero_point_term_to_add_eV": {"r²SCAN+rVV10": 0.03}}, {"quantity": "reaction energy", "definition": "The energy of the products apart less that of the reactants apart. It's negative where the step releases energy. The surface after was relaxed from this path's end, and may not be in its lowest form.", "eV": {"r²SCAN+rVV10": -0.35, "CCSD(T) on a cluster": -0.43, "HSE06-D3(BJ)": -0.44, "rev-vdW-DF2": -0.36, "RPBE": -0.06, "ωB97M-V": -0.42}, "agreement": "The slab's 4 methods with dispersion agree on the sign, and span 0.09 eV, or 26% of r²SCAN+rVV10's value. RPBE, without dispersion, has the same sign as r²SCAN+rVV10.", "zero_point_term_to_add_eV": {"r²SCAN+rVV10": 0.0}}, {"quantity": "reaction energy before anything leaves", "definition": "The energy of the path's end less that of the reactants apart.", "eV": {"r²SCAN+rVV10": -0.51, "CCSD(T) on a cluster": -0.62, "HSE06-D3(BJ)": -0.67, "rev-vdW-DF2": -0.52, "RPBE": 0.04, "ωB97M-V": -0.61}, "agreement": "The slab's 4 methods with dispersion agree on the sign, and span 0.16 eV, or 31% of r²SCAN+rVV10's value. RPBE, without dispersion, has the opposite sign to r²SCAN+rVV10.", "zero_point_term_to_add_eV": {"r²SCAN+rVV10": 0.04}}, {"quantity": "desorption energy of what leaves", "definition": "The energy of the products apart less that of the path's end. It includes the surface's relaxation afterwards, and no barrier to it was searched for.", "eV": {"r²SCAN+rVV10": 0.16, "CCSD(T) on a cluster": 0.2, "HSE06-D3(BJ)": 0.22, "rev-vdW-DF2": 0.16, "RPBE": -0.1, "ωB97M-V": 0.2}, "agreement": "The slab's 4 methods with dispersion agree on the sign, and span 0.06 eV, or 38% of r²SCAN+rVV10's value. RPBE, without dispersion, has the opposite sign to r²SCAN+rVV10.", "zero_point_term_to_add_eV": {"r²SCAN+rVV10": -0.03}}], "rate_constants": {"about": "log₁₀ of rates in s⁻¹ over one saddle at one site, by harmonic transition-state theory. Each takes its method's energies, and r²SCAN+rVV10's quantum vibrations of the atoms that the zero-point terms cover, with those under 50 cm⁻¹ raised to that. The spread is that of the methods with dispersion. It isn't the whole error, since tunnelling, other paths, anharmonic motion and the other atoms' entropy are left out. None is given where a barrier is too low for the theory, or from a molecule that the method binds by under 3kT. They haven't been checked against measurements, and aren't rates of growth or etching.", "tables": [{"of": "From the gas over the saddle. It's for a free site and an ideal gas at 1 Torr, and holds while adsorbed molecules mostly desorb again. None is given where they would mostly fill the site.", "rates": [{"celsius": 300, "log10_per_second": {"r²SCAN+rVV10": -10.4, "CCSD(T) on a cluster": -12.2, "HSE06-D3(BJ)": -9.4, "rev-vdW-DF2": -9.5, "RPBE": -13.6, "ωB97M-V": -11.6}, "spread_in_decades": 2.8}, {"celsius": 400, "log10_per_second": {"r²SCAN+rVV10": -8.4, "CCSD(T) on a cluster": -9.9, "HSE06-D3(BJ)": -7.6, "rev-vdW-DF2": -7.6, "RPBE": -11.1, "ωB97M-V": -9.4}, "spread_in_decades": 2.3}, {"celsius": 500, "log10_per_second": {"r²SCAN+rVV10": -6.9, "CCSD(T) on a cluster": -8.2, "HSE06-D3(BJ)": -6.2, "rev-vdW-DF2": -6.2, "RPBE": -9.3, "ωB97M-V": -7.8}, "spread_in_decades": 2.0}]}, {"of": "From intermediate 1 over the saddle. The molecule can desorb instead, so this doesn't rank gases by how readily they react.", "rates": [{"celsius": 300, "log10_per_second": {"r²SCAN+rVV10": -2.0, "CCSD(T) on a cluster": -4.3, "HSE06-D3(BJ)": -2.1, "rev-vdW-DF2": -1.1, "RPBE": null, "ωB97M-V": -3.7}, "spread_in_decades": 3.2}, {"celsius": 400, "log10_per_second": {"r²SCAN+rVV10": 0.2, "CCSD(T) on a cluster": -1.8, "HSE06-D3(BJ)": 0.1, "rev-vdW-DF2": 0.9, "RPBE": null, "ωB97M-V": -1.3}, "spread_in_decades": 2.7}, {"celsius": 500, "log10_per_second": {"r²SCAN+rVV10": 1.8, "CCSD(T) on a cluster": 0.1, "HSE06-D3(BJ)": 1.8, "rev-vdW-DF2": 2.5, "RPBE": null, "ωB97M-V": 0.5}, "spread_in_decades": 2.4}]}, {"of": "Backwards from the path's end over the saddle. The molecule can desorb instead, so this doesn't rank gases by how readily they react.", "rates": [{"celsius": 300, "log10_per_second": {"r²SCAN+rVV10": null, "CCSD(T) on a cluster": -7.9, "HSE06-D3(BJ)": -5.5, "rev-vdW-DF2": null, "RPBE": null, "ωB97M-V": -7.2}}, {"celsius": 400, "log10_per_second": {"r²SCAN+rVV10": null, "CCSD(T) on a cluster": null, "HSE06-D3(BJ)": -2.9, "rev-vdW-DF2": null, "RPBE": null, "ωB97M-V": null}}]}]}, "notes": ["Where two minima follow each other on the path, the saddle between them wasn't located. They can differ in conformation or in bonding."], "states": {"about": "All of these are r²SCAN+rVV10's, unless a key names another method. An atom's number is its place in the cell, and a bonded neighbour is any atom within about 1.3 times the sum of the covalent radii, which at a saddle can be a mere contact. Energies count from the surface before the step, with any arriving gas far away. An imaginary wavenumber is from DFT's curvature along a direction that the optimiser's model gave, so its size is a lower limit. Stiff vibrations are the harmonic ones above 1300 cm⁻¹, of the atoms around the reacting bonds alone. Bader's charges are left out where their basins were doubtful, and on a slab with covalent bonds between like atoms, where their signs can mislead. Löwdin's are on another scale, and are too positive by the electrons that their orbitals miss, as their mean shows. A slab's gap and edges are those of the whole thin slab at its k-points, surface states and underside included, so they aren't the material's own. Those points omit Γ, so they can overstate even the slab's gap, and serve only to compare states. Where a molecule has no bound empty level, its LUMO is a state of its box. The dipole is the whole cell's, and is positive where its positive end is on top.", "in_order": [{"state": "the surface before the step", "is": "a minimum", "lengths_Å": {"Ge8–H83": 1.54}, "stiff_vibrations_per_cm": [2039, 2040, 2044], "bonded_neighbours_Å": {"Ge8": "H83 1.54, Ge5 2.43, Ge4 2.43, Ge20 2.44", "H83": "Ge8 1.54"}, "loewdin_charges_e": {"Ge8": 0.09, "H83": -0.02, "mean of all atoms": 0.03}, "gap_eV": {"r²SCAN+rVV10": 2.12, "HSE06-D3(BJ)": 2.48}, "band_edges_from_the_vacuum_eV": {"r²SCAN+rVV10": {"highest_filled": -4.96, "lowest_empty": -2.84}, "HSE06-D3(BJ)": {"highest_filled": -5.13, "lowest_empty": -2.65}}, "dipole_e_Å": 0.01}, {"state": "the arriving gas", "is": "a molecule of Si₂H₆", "lengths_Å": {"H90–Si86": 3.17, "Si85–Si86": 2.34, "Si85–H90": 1.48}, "stiff_vibrations_per_cm": [2209, 2214, 2215, 2216, 2224, 2225], "bonded_neighbours_Å": {"Si85": "H90 1.48, H91 1.48, H92 1.48, Si86 2.34", "Si86": "H89 1.48, H88 1.48, H87 1.48, Si85 2.34", "H90": "Si85 1.48"}, "loewdin_charges_e": {"Si85": 0.4, "Si86": 0.4, "H90": -0.07, "mean of all atoms": 0.05}, "homo_lumo_gap_eV": {"r²SCAN+rVV10": 7.19, "HSE06-D3(BJ)": 7.45}}, {"state": "the path's start", "is": "a minimum", "energy_eV": -0.23, "lengths_Å": {"Si85–Ge8": 4.45, "Si85–H83": 3.15, "H90–Si86": 3.16, "Si85–Si86": 2.34, "Si85–H90": 1.49, "Ge8–H83": 1.54}}, {"state": "intermediate 1", "is": "a minimum", "energy_eV": -0.23, "lengths_Å": {"Si85–Ge8": 4.47, "Si85–H83": 3.15, "H90–Si86": 3.16, "Si85–Si86": 2.34, "Si85–H90": 1.49, "Ge8–H83": 1.54}, "bonded_neighbours_Å": {"Ge8": "H83 1.54, Ge5 2.43, Ge20 2.43, Ge4 2.43", "H83": "Ge8 1.54", "Si85": "H91 1.49, H90 1.49, H92 1.49, Si86 2.34", "Si86": "H89 1.49, H87 1.49, H88 1.49, Si85 2.34", "H90": "Si85 1.49"}, "loewdin_charges_e": {"Ge8": 0.1, "H83": -0.04, "Si85": 0.39, "Si86": 0.38, "H90": -0.06, "mean of all atoms": 0.03}, "gap_eV": {"r²SCAN+rVV10": 2.12, "HSE06-D3(BJ)": 2.48}, "dipole_e_Å": 0.0}, {"state": "the saddle", "is": "a saddle", "energy_eV": 1.5, "lengths_Å": {"Si85–Ge8": 3.58, "Si85–H83": 2.02, "H90–Si86": 1.65, "Si85–Si86": 2.42, "Si85–H90": 1.74, "Ge8–H83": 1.59}, "angles_deg": {"Si86–Si85–Ge8": 151, "H90–Si85–Ge8": 166, "H83–Ge8–Si85": 8, "Si86–Si85–H83": 145, "H90–Si85–H83": 172, "Ge8–H83–Si85": 166, "Si85–Si86–H90": 46, "Si85–H90–Si86": 91}, "imaginary_wavenumber_per_cm": 77, "bonded_neighbours_Å": {"Ge8": "H83 1.59, Ge4 2.43, Ge5 2.43, Ge20 2.43", "H83": "Ge8 1.59", "Si85": "H92 1.50, H91 1.50, H90 1.74, Si86 2.42", "Si86": "H87 1.48, H89 1.48, H88 1.50, H90 1.65, Si85 2.42", "H90": "Si86 1.65, Si85 1.74"}, "loewdin_charges_e": {"Ge8": 0.12, "H83": -0.06, "Si85": 0.12, "Si86": 0.58, "H90": 0.01, "mean of all atoms": 0.03}, "gap_eV": {"r²SCAN+rVV10": 2.11, "HSE06-D3(BJ)": 2.47}, "dipole_e_Å": -0.07}, {"state": "the path's end", "is": "a minimum", "energy_eV": -0.51, "lengths_Å": {"Si85–Ge8": 2.39, "Si85–H83": 1.48, "H90–Si86": 1.48, "Si85–Si86": 4.41, "Si85–H90": 4.17, "Ge8–H83": 3.29}, "bonded_neighbours_Å": {"Ge8": "Si85 2.39, Ge5 2.44, Ge4 2.44, Ge20 2.45", "H83": "Si85 1.48", "Si85": "H83 1.48, H92 1.49, H91 1.49, Ge8 2.39", "Si86": "H88 1.48, H90 1.48, H87 1.48, H89 1.48", "H90": "Si86 1.48"}, "loewdin_charges_e": {"Ge8": -0.03, "H83": -0.09, "Si85": 0.42, "Si86": 0.54, "H90": -0.07, "mean of all atoms": 0.03}, "gap_eV": {"r²SCAN+rVV10": 2.1, "HSE06-D3(BJ)": 2.46}, "dipole_e_Å": 0.0}, {"state": "the surface after the step", "is": "a minimum", "lengths_Å": {"Si85–Ge8": 2.39, "Si85–H83": 1.48, "Ge8–H83": 3.3}, "stiff_vibrations_per_cm": [2032, 2038, 2198, 2207, 2235], "bonded_neighbours_Å": {"Ge8": "Si85 2.39, Ge5 2.44, Ge4 2.44, Ge20 2.45", "H83": "Si85 1.48", "Si85": "H83 1.48, H92 1.49, H91 1.49, Ge8 2.39"}, "loewdin_charges_e": {"Ge8": -0.03, "H83": -0.08, "Si85": 0.43, "mean of all atoms": 0.03}, "gap_eV": {"r²SCAN+rVV10": 2.1, "HSE06-D3(BJ)": 2.46}, "band_edges_from_the_vacuum_eV": {"r²SCAN+rVV10": {"highest_filled": -4.96, "lowest_empty": -2.86}, "HSE06-D3(BJ)": {"highest_filled": -5.13, "lowest_empty": -2.68}}, "dipole_e_Å": 0.0}, {"state": "the leaving gas", "is": "a molecule of SiH₄", "lengths_Å": {"H90–Si86": 1.48}, "stiff_vibrations_per_cm": [2238, 2243, 2243, 2244], "bonded_neighbours_Å": {"Si86": "H89 1.48, H87 1.48, H88 1.48, H90 1.48", "H90": "Si86 1.48"}, "loewdin_charges_e": {"Si86": 0.56, "H90": -0.08, "mean of all atoms": 0.05}, "homo_lumo_gap_eV": {"r²SCAN+rVV10": 8.81, "HSE06-D3(BJ)": 9.02}}]}, "structures": {"about": "Positions in Å of the reacting groups and the atoms that hold them, with the vacuum along +z. The slab is periodic in its plane, so two bonded atoms may be printed a cell apart. The minima and saddles are r²SCAN+rVV10's.", "the path's start": "Ge4 2.00 4.26 15.19; Ge5 6.00 4.28 15.21; Ge8 3.99 5.66 15.18; Ge20 4.00 7.08 13.21; H83 3.96 6.58 16.42; Si85 5.36 6.96 19.22; Si86 4.85 9.24 19.16; H87 4.22 9.62 20.45; H88 6.08 10.05 18.98; H89 3.90 9.56 18.06; H90 6.18 6.67 20.43; H91 4.12 6.16 19.28; H92 6.14 6.53 18.02", "the saddle": "Ge4 1.99 4.26 15.20; Ge5 6.01 4.26 15.20; Ge8 4.00 5.63 15.16; Ge20 4.00 7.08 13.20; H83 3.98 6.65 16.39; Si85 4.14 7.54 18.19; Si86 4.11 9.66 19.36; H87 2.74 10.10 18.99; H88 4.29 10.04 20.79; H89 5.20 10.34 18.63; H90 4.30 8.08 19.83; H91 3.10 6.65 18.79; H92 5.43 6.85 18.49", "the path's end": "Ge4 2.02 4.26 15.19; Ge5 6.00 4.24 15.17; Ge8 4.02 5.66 15.24; Ge20 4.01 7.08 13.25; H83 3.79 8.14 17.39; Si85 4.14 6.70 17.39; Si86 4.01 10.68 19.29; H87 2.80 10.51 18.45; H88 3.99 12.02 19.91; H89 5.22 10.53 18.45; H90 4.02 9.64 20.35; H91 3.21 5.98 18.29; H92 5.53 6.55 17.91"}, "run_times": ["relaxations with the learned potential PET-MAD and D3(BJ) (84 atoms): 24 s on 8 vCPUs (AMD EPYC).", "search for the step's paths with the learned potential PET-MAD and D3(BJ) (92 atoms): 2,778 s on 16 vCPUs (Intel Xeon).", "r²SCAN+rVV10 relaxation in our DFT code, with the learned potential PET-MAD choosing the steps, 5 runs (84 to 92 atoms): 73 to 150 s each on 16 vCPUs (AMD EPYC, Intel Xeon).", "r²SCAN+rVV10 single point in our DFT code, with a search for lower electronic states, 9 runs (84 to 92 atoms): 130 to 300 s each on 16 vCPUs (AMD EPYC, Intel Xeon).", "r²SCAN+rVV10 relaxation of a molecule in our DFT code, with the learned potential PET-MAD choosing the steps, 2 runs (5 to 8 atoms): 16 to 18 s each on 8 vCPUs (AMD EPYC).", "r²SCAN+rVV10 single point of a molecule in our DFT code, with a search for lower electronic states, 2 runs (5 to 8 atoms): 25 to 61 s each on 8 vCPUs (AMD EPYC, Intel Xeon).", "r²SCAN+rVV10 search for saddles and their ends in our DFT code, with the learned potential PET-MAD choosing the steps (92 atoms): 5,494 s on 16 vCPUs (AMD EPYC).", "rev-vdW-DF2 single point of a molecule in our DFT code, with a search for lower electronic states, 2 runs (5 to 8 atoms): 11 to 15 s each on 8 vCPUs (AMD EPYC).", "RPBE single point of a molecule in our DFT code, with a search for lower electronic states, 2 runs (5 to 8 atoms): 6 to 21 s each on 8 vCPUs (AMD EPYC, Intel Xeon).", "HSE06-D3(BJ) single point of a molecule in our DFT code, with a search for lower electronic states, 2 runs (5 to 8 atoms): 13 to 21 s each on 8 vCPUs (AMD EPYC, Intel Xeon).", "ωB97M-V single point of a molecule in our DFT code, with a search for lower electronic states, 2 runs (5 to 8 atoms): 42 to 54 s each on 8 vCPUs (AMD EPYC).", "rev-vdW-DF2 single point in our DFT code, with a search for lower electronic states (84 atoms): 78 s on 16 vCPUs (AMD EPYC).", "RPBE single point in our DFT code, with a search for lower electronic states (84 atoms): 113 s on 16 vCPUs (AMD EPYC).", "HSE06-D3(BJ) single point in our DFT code, with a search for lower electronic states (84 atoms): 20 s on one H200.", "ωB97M-V single point in our DFT code, with a search for lower electronic states (84 atoms): 64 s on one H200.", "rev-vdW-DF2 single points on 4 structures in our DFT code, with a search for lower electronic states (92 atoms): 385 s on 16 vCPUs (AMD EPYC).", "RPBE single points on 4 structures in our DFT code, with a search for lower electronic states (92 atoms): 471 s on 16 vCPUs (AMD EPYC).", "HSE06-D3(BJ) single points on 4 structures in our DFT code, with a search for lower electronic states (92 atoms): 84 s on one H200.", "ωB97M-V single points on 4 structures in our DFT code, with a search for lower electronic states (92 atoms): 262 s on one H200.", "r²SCAN+rVV10 force constants by finite differences in our DFT code, 5 runs (84 to 92 atoms): 544 to 2,054 s each on 16 vCPUs (AMD EPYC, Intel Xeon).", "r²SCAN+rVV10 force constants by finite differences in our DFT code, 2 runs (5 to 8 atoms): 80 to 98 s each on 8 vCPUs (AMD EPYC, Intel Xeon).", "single points of a molecule or a capped cluster in HSE06-D3(BJ), ωB97M-V, r²SCAN+rVV10, in a triple-zeta basis, in our DFT code, 7 runs (5 to 22 atoms): 3 to 27 s each on 8 vCPUs (AMD EPYC).", "CCSD(T) of a molecule or a capped cluster in a triple-zeta basis, with MP2 in a quadruple-zeta one, in our DFT code, 5 runs (14 to 22 atoms): 37 to 366 s each on 16 vCPUs (AMD EPYC, Intel Xeon).", "CCSD(T) of a molecule or a capped cluster in a triple-zeta basis, with MP2 in a quadruple-zeta one, in our DFT code, 2 runs (5 to 8 atoms): 3 to 6 s each on 8 vCPUs (AMD EPYC)."]}